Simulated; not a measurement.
{"formula": "Ca2Pd3Zn", "space_group": "R-3m", "property": "plasma frequency and Fermi velocity", "method": {"name": "r²SCAN", "program": "The DFT code and BoltzTraP2 26.3.1", "known_error": "In our tests on 28 metals, its plasma frequencies missed the measured ones by 13% in the median and were mostly too high, most of all in the magnets Fe and FeSn, at 1.7 and 2.6 times the measured."}, "notes": ["BoltzTraP2 interpolated the bands from 231 irreducible k-points. The sums over the Fermi surface are at 300 K, without spin–orbit coupling. The plasma frequency is Drude's, unscreened. All electrons are taken to have one mean free path λ, which isn't calculated. Correlations that make electrons heavier are left out."], "values": {"plasma_frequency_eV": 4.44, "rms_fermi_velocity_1e5_m_per_s": 6.92, "resistivity_times_mean_free_path_1e-16_ohm_m2": 18.4, "lowest_plasma_frequency_eV": 3.99, "highest_plasma_frequency_eV": 5.23, "resistivity_times_mean_free_path_along_best_axis_1e-16_ohm_m2": 14.6, "resistivity_times_mean_free_path_along_worst_axis_1e-16_ohm_m2": 21.2}, "structure": {"cell": {"a": 5.602, "c": 12.353}, "sites": [["Ca", "6c", 0, 0, 0.3724], ["Pd", "9d", 0.5, 0, 0.5], ["Zn", "3a", 0, 0, 0]], "relaxed_in": "r²SCAN", "starting_structure": "a calculated one from the Alexandria database"}, "ground_state": {"method": "r²SCAN", "program": "dft", "energy_above_hull_meV_per_atom": 0, "magnetic_order": "none"}, "notes_on_the_results": {"notes": ["The plasma frequency is 3.99 eV in the ab plane and 5.23 along c, with a root mean square of 4.44. On their own k-mesh, these sums have 0.29 states per eV and atom at the Fermi level.", "The resistivity times λ is 21.2 × 10⁻¹⁶ Ω m² in the ab plane and 14.6 along c, with a harmonic mean of 18.4."]}, "run_times": {"this_property": ["r²SCAN single point with band energies, 2 runs (6 atoms, 500 k-points): 12 s (bands at 77 k-points) and 20 s (bands at 231 k-points) on 4 vCPUs (AMD EPYC).", "r²SCAN single point with band energies (6 atoms, 500 k-points, bands at 320 k-points): 11 s on 16 vCPUs (AMD EPYC).", "BoltzTraP2, band interpolation and Boltzmann transport, 2 runs (6 atoms, 4 bands): 5 s (231 irreducible k-points) and 6 s (77 irreducible k-points) on 4 vCPUs (AMD EPYC).", "Together these used 5.8 vCPU-minutes."]}}